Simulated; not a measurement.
{"fragment": "SiH3CH3", "formula": "SiCH6", "face": "Co(0001)", "about": "Part of a network of reactions for the thermal atomic layer deposition of Co on itself. The slab was cut from the crystal at rev-vdW-DF2's lattice (a = 2.478, c = 4.003 Å), and is 6.0 Å thick, with its lowest 50% of atoms held. It's a magnet in rev-vdW-DF2, with up to 1.7 μB on an atom, and the learned potentials that proposed its structures take no spin. In rev-vdW-DF2's tests of this slab with Cl, CO and an adatom, a finer k-mesh than the energies' moved an energy of adsorption by up to 0.02 eV (1.2%), a wider cell (where the site was the same) by 0.01 eV (0.7%), and more held layers by 0.02 eV (0.9%), where the percentages are of those energies' mean size. r²SCAN+rVV10 makes the clean slab a stronger magnet than rev-vdW-DF2 does (1.80 μB an atom against 1.67), and can stand apart on it: counted from CH₄ and H₂, it puts a C atom 0.67 eV higher, against at most 0.13 on the pure metals without spin.", "method": "Plane-wave PAW DFT. rev-vdW-DF2 made the structures and vibrations, from starts that learned potentials proposed, and r²SCAN+rVV10, optB88-vdW and RPBE are single points on those structures. optB88-vdW is close kin to rev-vdW-DF2, so their agreement shows little, and RPBE has no dispersion, so it binds large fragments too weakly. A star marks what is adsorbed. Each fragment is alone in its cell on a clean face, where a film that grows is crowded and rough. Energies are electronic, with no zero-point energy unless they say so. The slab is Co64, with its lowest 32 atoms held, in a cell of 0.85 nm² by 25 Å, with a dipole correction. Its k-mesh is 2×2 shifted for structures and 3×3 shifted for energies, which are extrapolated from a Gaussian smearing of 0.2 eV. Each energy had a search for lower electronic states. rev-vdW-DF2's also tested for a magnet, and the other methods have spin only where it found one. Free molecules and solids were relaxed in rev-vdW-DF2 too, in cells and meshes of their own, and each method has one cutoff for them and the slab. Atoms count as bonded within 1.22 times the sum of their covalent radii plus 0.1 Å, and hollows of different stacking aren't told apart. Wavenumbers are with the slab held still, so by the reduced mass the stretch of a bond to one of its atoms is too low, by up to about half where that atom is much the lighter.", "search": "The learned potential PET-MAD relaxed 40 starts, which were made by bringing the free molecule down onto the face, so a form that lies behind a barrier isn't among them. Another learned potential relaxed 96 more starts. DFT relaxed 4 of the proposed structures.", "known_errors": ["Against 9 binding energies of H, O and small molecules on Ru, Rh and Ir, derived from measurements, the mean absolute error was 0.33 eV (29% of the mean size) in rev-vdW-DF2, 0.49 (43%) in r²SCAN+rVV10, 0.33 (29%) in optB88-vdW and 0.29 (25%) in RPBE. In rev-vdW-DF2, all of them were too strong. RPBE's error is mostly that of NH₃ and two alkanes, which it binds too weakly or not at all. In rev-vdW-DF2, 7 differences between them of over 0.2 eV (0.61 on average) were 25% off, and 100% had the right sign. So rev-vdW-DF2 missed our pass mark (0.2 eV and 25%, with differences under 50% off and 85% right in sign). Trends between faces are barely tested. No measured case had a halogen, a precursor or a large ligand, or was on Mo or a compound.", "A random 75 early fragments were searched again, about three times as hard and from another seed. In rev-vdW-DF2 that found a state over 0.1 eV lower (3% of a mean formation energy) in 6 of them, by at most 0.8 eV. The larger ones among them had had about 50 to 65 starts on PET-MAD, where later ones have 112."], "first_starts_that_became_something_else_on_PET-MAD": {"SiCH3* + 3 H*": 26, "SiHCH3* + 2 H*": 14}, "outcome": "No minimum was found in which it stays whole. In rev-vdW-DF2 the lowest of its starts relaxed to SiHCH3* + 2 H*.", "run_times": ["a search for a fragment's poses with the learned potential PET-MAD (72 atoms): 189 s on 16 vCPUs (AMD EPYC).", "relaxations with a learned potential, and not DFT (72 atoms): 25 s on one shared H100.", "rev-vdW-DF2 relaxation of a slab, 5 runs (64 to 72 atoms): 82 to 1,100 s each on 16 vCPUs (AMD EPYC, Intel Xeon).", "rev-vdW-DF2 single point on a slab, with a search for lower electronic states, 2 runs (64 atoms): 125 to 431 s each on 16 vCPUs (AMD EPYC, Intel Xeon).", "r²SCAN+rVV10 single point on a slab, with a search for lower electronic states (64 atoms): 301 s on 16 vCPUs (AMD EPYC).", "optB88-vdW single point on a slab, with a search for lower electronic states (64 atoms): 136 s on 16 vCPUs (AMD EPYC).", "RPBE single point on a slab, with a search for lower electronic states (64 atoms): 103 s on 16 vCPUs (AMD EPYC)."]}